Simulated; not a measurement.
{"formula": "Cs2AgCuCl4", "space_group": "Fddd", "property": "electric field gradients and quadrupole couplings", "method": {"name": "r²SCAN+rVV10", "program": "dft", "known_error": "In our tests on 74 crystals, 83 quadrupole couplings of various elements lay typically 10% from the measured ones, and within 25% four times in five, though small ones can be far off."}, "notes": ["The gradients are for atoms at rest. Vzz is the tensor's principal value of largest size. A coupling is the size of eQVzz/h, for the isotope's tabulated quadrupole moment Q (Stone, IAEA, INDC(NDS)-0833, 2021).", "The remaining notes are on the crystal's structure and ground state.", "r²SCAN binds monovalent Cu in halides too weakly against divalent Cu and the metal, by 0.3 to 0.5 eV for each Cu atom in our tests against measurement. So it makes the real CuCl, CuBr and CuI unstable, and halides with less Cu too stable.", "r²SCAN+rVV10 puts Cu's and Ag's filled d levels too high, so such a compound's gap is typically 1 to 2 eV too narrow, and can close."], "caution": "Some of these results are doubtful; see the notes after them.", "values": {"sites": {"Cs": {"Vzz_1e21_V_per_m2": -8.92, "asymmetry": 0.34, "isotope": "133Cs", "quadrupole_coupling_size_MHz": 0.74, "highest_NQR_line_MHz": 0.157}, "Ag": {"Vzz_1e21_V_per_m2": 2.83, "asymmetry": 0.79}, "Cu": {"Vzz_1e21_V_per_m2": 1.57, "asymmetry": 0.4, "Vzz_axis": "along a", "isotope": "63Cu", "quadrupole_coupling_size_MHz": 8.37, "highest_NQR_line_MHz": 4.29}, "Cl": {"Vzz_1e21_V_per_m2": 6.51, "asymmetry": 0.98, "isotope": "35Cl", "quadrupole_coupling_size_MHz": 12.9, "highest_NQR_line_MHz": 7.38}}}, "structure": {"origin_choice": 2, "cell": {"a": 5.609, "b": 13.975, "c": 24.323}, "sites": [["Cs", "16g", 0.125, 0.125, 0.3007], ["Ag", "8a", 0.125, 0.125, 0.125], ["Cu", "8b", 0.125, 0.125, 0.625], ["Cl", "32h", 0.0991, 0.2679, 0.819]], "relaxed_in": "r²SCAN+rVV10", "starting_structure": "a calculated one from the Alexandria database"}, "ground_state": {"method": "r²SCAN+rVV10", "program": "dft", "energy_above_hull_meV_per_atom": 47, "magnetic_order": "none"}, "notes_on_the_results": {"notes": ["By Löwdin's projections, Cu's d orbitals hold 9.89 electrons, and dxy + dx²−y² − (dxz + dyz)/2 − dz² is 0.00, with z along the axis of Vzz. These counts move charge from anions to cations, so they compare only between sites with like neighbours, and to about 0.03 electron. A positive imbalance makes Vzz more positive, but uneven p orbitals, which aren't counted, often outweigh it.", "Where the asymmetry is near 1, Vzz's sign and axis say little."]}, "run_times": {"this_property": ["r²SCAN+rVV10 single point with electric field gradients (16 atoms, 80 k-points): 18 s on 16 vCPUs (Intel Xeon).", "r²SCAN+rVV10 single point (16 atoms, 80 k-points): 20 s on 16 vCPUs (Intel Xeon).", "Together these used 10 vCPU-minutes."]}}